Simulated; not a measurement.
{"formula": "BaZnBi3", "space_group": "Pmn2_1", "property": "orbital make-up of the electronic states", "method": {"name": "r²SCAN+rVV10, with Löwdin's projections of the states", "program": "our DFT code", "known_error": "In our tests on 61 crystals, our DFT code and VASP agreed within 0.05 eV on a centre and 1 point on a share nine times in ten, but another choice of orbitals often changes a share by 10 to 60% of itself, and typically moves a centre by 0.1 eV, or by 0.3 for an early metal's d and 0.7 for a metal's p."}, "notes": ["Our DFT code projects the states on free atoms' orbitals, made orthogonal by Löwdin's method, and our own script averages over energy, so counts and shares are approximate.", "A shell's centre is the mean energy of the middle 80% of its filled states, over all its element's atoms, and its marks are the means around their 10% and 90% points. Its count includes its share of the bonds, so a formally empty shell has one too.", "In our tests against measurement (in arXiv:1505.05245 and arXiv:2007.11150), r²SCAN put the d states of Zn and Cd 1.6 to 3.2 eV too high.", "Energies are from the Fermi level, and states are counted down to −17 eV. A shell may have gaps between its marks, so its centre is a mean and needn't be a level. Weight in a distant band can pull a mark far out, and the centre too.", "Densities of states are of both spins, and are converged to about 5%, except beside narrow peaks and in dips. Those at the Fermi level are averaged over about 0.1 eV, so beside a steep edge they take in its tail.", "The rest of the states lies in shells that aren't named, such as most elements' outer s, or in no orbital, as between the atoms. Most metals' empty p shells aren't projected on, so their neighbours' counts and shares take in part of that weight.", "The empty d shell of Ba is projected on for the shares, and not for the counts.", "The d shell of Ba is wide enough to take in part of the neighbours' states, so its weight at the Fermi level can be too high.", "These states are calculated without spin–orbit coupling, which would split Ba 5p and Bi 6p."], "structure": {"cell": {"a": 6.931, "b": 6.952, "c": 6.68}, "sites": [["Ba", "2a", 0, 0.2102, 0], ["Zn", "2a", 0, 0.6169, 0.3207], ["Bi", "2a", 0, 0.898, 0.6081], ["Bi", "4b", 0.2508, 0.3073, 0.4759]], "relaxed_in": "r²SCAN+rVV10", "starting_structure": "a calculated one from the Alexandria database"}, "values": {"filled_shells": {"Ba 5p": {"electrons_per_atom": 6.0, "centre_eV": -14.27, "lower_mark_eV": -14.4, "upper_mark_eV": -13.7}, "Zn 3d": {"electrons_per_atom": 10.0, "centre_eV": -7.68, "lower_mark_eV": -7.8, "upper_mark_eV": -7.6}, "Bi 6s": {"electrons_per_atom": 1.9, "centre_eV": -11.01, "lower_mark_eV": -12.3, "upper_mark_eV": -7.1}, "Bi 6p": {"electrons_per_atom": 3.8, "centre_eV": -2.62, "lower_mark_eV": -5.9, "upper_mark_eV": -0.7}}, "states_at_the_fermi_level_per_eV_per_atom": 0.34, "mean_states_per_eV_per_atom_in_ranges_from_the_fermi_level": {"−1.5 to 0 eV": 0.44, "−0.3 to 0 eV": 0.37, "0 to 0.3 eV": 0.35, "0 to 1.5 eV": 0.53}, "shares_at_the_fermi_level_percent": {"Bi 6p": 71, "Ba 5d": 16, "Bi 6s": 4, "the rest": 8}, "states_at_the_fermi_level_per_eV_per_atom_of_its_element": {"Ba 5d": 0.28, "Zn 3d": 0.008, "Bi 6s": 0.022, "Bi 6p": 0.4}}, "ground_state": {"method": "r²SCAN+rVV10", "program": "our DFT code", "energy_above_hull_meV_per_atom": 105, "magnetic_order": "none"}, "notes_on_the_results": {"notes": ["Within 1.5 eV of the Fermi level the density of states, per eV and atom and averaged over about 0.1 eV, is highest (0.70) at +1.20 eV. Within 1.5 eV of the Fermi level it is lowest (0.27) at −1.30 eV."]}, "run_times": {"this_property": ["Our DFT code, r²SCAN+rVV10 single point with density of states, 2 runs (10 atoms, 150 k-points, 10×10×10 k-mesh for the density of states): 76 to 78 s each on 16 vCPUs (AMD EPYC).", "Of these, the runs added for the analysis of the shells (methods run: r²SCAN+rVV10) used 21 vCPU-minutes.", "Of these, the runs added for the analysis of the Fermi level (methods run: r²SCAN+rVV10) used 20 vCPU-minutes.", "A calculation may also rest on runs that weren't added for it."]}}